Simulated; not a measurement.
{"material": "amorphous SiO₂/largely crystalline HfO₂ with an oxide layer of 75% Ta and 25% Ce", "family": "dipole layers between amorphous silica and largely crystalline hafnia", "design": {"dopant": "Ce", "codopant": "Ta", "share": 75}, "added_cations_1e14_per_cm2": {"Ce": 1.81, "Ta": 5.44}, "method": "Learned potentials made this structure. NEP89 quenched the two films, and PET-MAD relaxed them, and then, with every mass set to 25 u, melted the middle of the stack at 5000 K, held it at 3200 K for 4.5 ps, cooled it to 1400 K in 9 ps and then to 100 K, and relaxed it. r²SCAN at 500 eV (PAW, Γ point, dipole correction) then relaxed it for up to 12 steps, towards 0.12 eV/Å. Atoms tagged 0 stayed where the potentials put them, and those tagged 2 moved as one body. The undoped stacks' and crystalline oxides' values were calculated beforehand in the DFT code, with the same PAW files. A threshold shift is the vacuum step of a blank, which is the same stack with a layer of HfO₂, less this stack's.", "check_against_measurements": "This method missed its check: for six elements, differences between mean shifts were 0.32 V off, where 0.25 was allowed and predicting no change gives 0.44. That supports a large change's direction, and not its size. The other quantities are unchecked. No measured shift was compared for Ce.", "limits": "There is no silicon channel, gate metal or fixed charge, and the layer was put at the interface by hand. The potentials have no explicit long-range electrostatics. PET-MAD's energies favour large dipoles more than r²SCAN's do, so it probably exaggerates differences between layers. The slab's free faces can set its gap. The melt's height is fixed by an assumed volume for each oxide, which the added thickness mostly repeats.", "note": "This is one small glass. Its step scatters from glass to glass by 0.6 to 1.2 V, depending on the layer, so only the mean of many is a prediction. A state's shares are as the DFT code divides it among the atoms, and another division would give other shares.", "zero_of_the_shifts": "The blank only adds HfO₂ to HfO₂, which should shift nothing, yet its vacuum step lies 0.26 ± 0.05 V from that of the stack with no layer, for an unknown cause. So the zero of these shifts is unsure by about that much, and those from the blank were mostly more negative than the measured ones.", "threshold_shift_of_all_cells_V": {"mean": -0.377, "standard_error": 0.063, "cells": 125, "mean_from_the_stack_with_no_layer": -0.113}, "r2SCAN": {"vacuum_step_hafnia_less_silica_eV": -0.905, "slab_gap_eV": 1.38, "highest_filled_state_shares": {"O": 0.95, "Si": 0.0, "Hf": 0.05, "Ce": 0.0, "Ta": 0.0}, "lowest_empty_state_shares": {"O": 0.03, "Si": 0.0, "Hf": 0.0, "Ce": 0.96, "Ta": 0.0}, "threshold_shift_V": 0.021, "largest_force_left_eV_per_angstrom": 0.099, "dopants": {"Ce": {"effective_coordination_number": 5.26, "oxygen_bond_angstrom": 2.235, "share_of_its_oxygens_on_Si": 0.27, "share_of_its_oxygens_on_Hf": 0.27}, "Ta": {"effective_coordination_number": 4.7, "oxygen_bond_angstrom": 1.92, "share_of_its_oxygens_on_Si": 0.14, "share_of_its_oxygens_on_Hf": 0.41}}, "Si_O_Si_bridges": 45, "oxygens_on_one_Si": 6, "O_O_bonds": 0}, "structure_from_the_learned_potentials": {"cell_angstrom": [10.5, 10.5, 30.0], "elements": "O Si O O O O Si O O O Si O O Si O O Si Si Si O O Si O O O Si Si O Si O O O Si O O Si Si O O Si O Si O Si O O O O Si Si O O Si O O Si O O Si O O O O O O O Si O O O Si O O O Hf O O O O O Hf O O Hf O O Hf O O O Hf O O O Hf O O O Hf O Hf O O O O O O O O O O O Hf O O Hf Hf Hf O O Hf O O Hf Hf Hf Hf Hf Hf Hf O O O Hf Hf Hf O O O O O O Hf O O O O Ce O Ta O O O O O Ta Ta Ce O O O O O O O O O Ta Ta O Ta", "tags": "010010001011001101110100101100110100100110001000000100100001011101101111112212221112112212212112212111222112122222112122222121222111111121111212111111111111111111111111111", "positions_angstrom": [[7.891, 5.193, 6.518], [9.2, 1.385, 10.836], [6.822, 0.282, 8.248], [1.609, 0.13, 8.199], [2.178, 1.115, 10.311], [0.536, 1.276, 6.077], [8.693, 3.921, 7.182], [8.406, 7.182, 8.22], [3.663, 8.813, 12.606], [0.491, 7.145, 8.112], [8.575, 4.782, 10.238], [7.933, 2.025, 10.001], [2.058, 3.404, 5.568], [9.74, 7.282, 9.158], [9.511, 6.152, 10.313], [6.921, 8.846, 10.19], [4.563, 2.6, 8.457], [2.576, 7.907, 11.807], [2.937, 4.932, 11.512], [6.995, 4.986, 10.424], [5.439, 8.671, 7.952], [10.04, 7.86, 11.797], [3.94, 5.146, 5.43], [1.858, 6.798, 5.839], [2.702, 5.284, 9.931], [4.308, 0.776, 6.128], [5.677, 5.547, 11.135], [1.056, 8.411, 12.148], [6.03, 9.64, 9.102], [7.02, 7.79, 6.045], [10.234, 10.213, 17.196], [4.113, 0.836, 12.174], [7.302, 1.797, 8.514], [10.0, 8.456, 10.226], [4.41, 7.724, 5.684], [0.564, 7.515, 6.516], [7.491, 9.343, 11.641], [9.622, 7.086, 5.888], [4.414, 2.258, 5.38], [3.779, 0.993, 10.593], [8.463, 0.059, 11.357], [1.221, 1.483, 9.001], [6.127, 2.892, 8.555], [3.434, 6.524, 6.166], [4.52, 4.519, 11.662], [3.928, 3.719, 7.502], [5.436, 10.142, 5.771], [4.317, 1.161, 7.72], [8.194, 6.815, 6.639], [3.628, 3.622, 5.914], [8.135, 2.38, 7.23], [2.749, 6.364, 12.316], [0.884, 2.815, 6.498], [3.536, 6.479, 7.776], [10.232, 1.398, 9.569], [1.424, 10.497, 6.577], [8.848, 4.271, 8.743], [2.868, 0.084, 5.84], [5.616, 8.594, 6.335], [9.158, 4.003, 11.482], [0.703, 9.109, 6.258], [6.167, 6.168, 12.567], [1.887, 3.852, 12.001], [4.776, 10.342, 9.933], [10.112, 3.799, 6.409], [4.158, 2.458, 9.994], [3.499, 6.596, 9.385], [1.507, 2.741, 8.014], [5.002, 6.535, 10.042], [8.534, 8.284, 12.329], [4.681, 10.036, 12.985], [2.817, 7.881, 10.168], [3.111, 8.578, 20.737], [6.529, 4.598, 17.054], [10.117, 0.581, 23.091], [8.369, 9.965, 22.804], [10.028, 3.335, 20.724], [6.617, 9.643, 24.616], [8.368, 7.241, 22.612], [8.365, 1.991, 22.605], [10.108, 4.76, 19.303], [1.422, 0.876, 19.065], [10.022, 1.761, 12.182], [4.866, 8.495, 24.193], [10.111, 6.081, 20.953], [8.329, 8.913, 18.48], [1.366, 8.497, 24.197], [1.365, 4.718, 22.807], [9.505, 4.78, 14.852], [4.866, 9.966, 22.801], [8.366, 3.242, 24.191], [4.863, 6.05, 19.07], [8.367, 4.716, 22.804], [7.162, 3.735, 14.25], [8.385, 7.439, 20.463], [3.118, 1.95, 24.56], [3.121, 7.201, 24.569], [4.931, 0.914, 18.834], [6.616, 5.83, 23.095], [3.196, 0.82, 20.913], [10.255, 10.126, 19.224], [10.101, 0.848, 20.933], [4.864, 4.718, 22.805], [6.613, 7.202, 24.564], [6.615, 1.95, 24.558], [3.058, 6.099, 20.954], [1.385, 3.646, 19.104], [4.862, 7.242, 22.609], [1.402, 8.874, 18.955], [4.864, 1.992, 22.604], [10.113, 1.949, 24.563], [1.366, 9.967, 22.804], [3.116, 0.581, 23.089], [1.363, 7.244, 22.614], [3.728, 2.158, 16.223], [8.325, 2.187, 20.443], [8.368, 8.494, 24.195], [3.038, 4.862, 19.332], [3.115, 9.643, 24.617], [1.363, 1.994, 22.607], [4.865, 3.242, 24.19], [10.118, 9.641, 24.62], [10.114, 7.199, 24.573], [1.352, 7.489, 20.46], [10.116, 5.832, 23.098], [1.387, 2.227, 20.518], [1.364, 3.244, 24.193], [6.618, 0.579, 23.089], [3.115, 5.832, 23.097], [6.585, 10.054, 19.192], [10.041, 8.605, 20.606], [3.212, 3.368, 20.74], [6.584, 0.828, 20.907], [6.638, 4.902, 19.191], [4.882, 7.496, 20.494], [4.852, 2.177, 20.44], [6.615, 4.39, 24.618], [6.652, 6.093, 20.942], [6.545, 3.373, 20.553], [4.707, 3.583, 18.667], [4.888, 8.887, 19.032], [10.116, 4.39, 24.62], [3.103, 10.012, 19.207], [3.114, 4.39, 24.62], [7.542, 6.469, 15.024], [10.255, 4.262, 17.23], [6.223, 9.642, 12.598], [0.052, 3.61, 13.029], [3.467, 10.074, 17.135], [1.218, 4.867, 16.264], [8.372, 6.06, 18.985], [2.94, 4.738, 17.121], [0.658, 6.616, 15.704], [6.741, 8.61, 20.642], [1.308, 6.1, 18.955], [4.734, 3.674, 16.713], [8.558, 9.831, 16.628], [8.144, 3.069, 16.444], [8.352, 0.852, 18.93], [1.463, 3.759, 14.873], [4.732, 10.405, 14.571], [8.477, 1.077, 15.816], [6.076, 2.2, 16.537], [9.032, 8.477, 15.398], [10.091, 6.578, 12.928], [6.49, 10.084, 16.989], [4.706, 4.879, 15.142], [6.315, 5.309, 14.265], [4.82, 0.507, 16.38], [8.329, 3.535, 18.788], [9.489, 6.666, 14.724]]}, "structure_after_r2SCAN": {"cell_angstrom": [10.5, 10.5, 30.0], "elements": "O Si O O O O Si O O O Si O O Si O O Si Si Si O O Si O O O Si Si O Si O O O Si O O Si Si O O Si O Si O Si O O O O Si Si O O Si O O Si O O Si O O O O O O O Si O O O Si O O O Hf O O O O O Hf O O Hf O O Hf O O O Hf O O O Hf O O O Hf O Hf O O O O O O O O O O O Hf O O Hf Hf Hf O O Hf O O Hf Hf Hf Hf Hf Hf Hf O O O Hf Hf Hf O O O O O O Hf O O O O Ce O Ta O O O O O Ta Ta Ce O O O O O O O O O Ta Ta O Ta", "tags": "010010001011001101110100101100110100100110001000000100100001011101101111112212221112112212212112212111222112122222112122222121222111111121111212111111111111111111111111111", "positions_angstrom": [[7.891, 5.193, 6.518], [9.192, 1.346, 10.836], [6.822, 0.282, 8.248], [1.609, 0.13, 8.199], [2.179, 1.115, 10.303], [0.536, 1.276, 6.077], [8.693, 3.921, 7.182], [8.406, 7.182, 8.22], [3.607, 8.747, 12.482], [0.491, 7.145, 8.112], [8.579, 4.787, 10.24], [7.924, 1.987, 10.003], [2.058, 3.404, 5.568], [9.74, 7.282, 9.158], [9.569, 6.149, 10.334], [6.943, 8.837, 10.15], [4.563, 2.6, 8.457], [2.503, 7.819, 11.753], [2.972, 4.858, 11.47], [7.012, 5.095, 10.376], [5.439, 8.671, 7.952], [9.972, 7.715, 11.748], [3.94, 5.146, 5.43], [1.858, 6.798, 5.839], [2.731, 5.204, 9.89], [4.308, 0.776, 6.128], [5.682, 5.582, 11.123], [0.984, 8.266, 12.126], [6.03, 9.64, 9.102], [7.02, 7.79, 6.045], [10.092, 9.849, 16.985], [4.091, 0.791, 12.162], [7.302, 1.797, 8.514], [9.95, 8.458, 10.217], [4.41, 7.724, 5.684], [0.564, 7.515, 6.516], [7.482, 9.298, 11.619], [9.622, 7.086, 5.888], [4.414, 2.258, 5.38], [3.775, 0.978, 10.583], [8.454, 0.035, 11.408], [1.221, 1.483, 9.001], [6.127, 2.892, 8.555], [3.434, 6.524, 6.166], [4.567, 4.49, 11.622], [3.928, 3.719, 7.502], [5.436, 10.142, 5.771], [4.317, 1.161, 7.72], [8.194, 6.815, 6.639], [3.628, 3.622, 5.914], [8.135, 2.38, 7.23], [2.732, 6.283, 12.265], [0.884, 2.815, 6.498], [3.536, 6.479, 7.776], [10.228, 1.377, 9.567], [1.424, 10.497, 6.577], [8.848, 4.271, 8.743], [2.868, 0.084, 5.84], [5.616, 8.594, 6.335], [9.118, 3.976, 11.471], [0.703, 9.109, 6.258], [6.139, 6.162, 12.579], [1.946, 3.756, 11.959], [4.771, 10.325, 9.926], [10.112, 3.799, 6.409], [4.167, 2.442, 9.994], [3.467, 6.56, 9.373], [1.507, 2.741, 8.014], [4.956, 6.567, 10.063], [8.469, 8.171, 12.261], [4.634, 9.939, 12.896], [2.704, 7.809, 10.115], [2.926, 8.072, 20.49], [6.325, 4.292, 16.841], [9.952, 0.067, 22.85], [8.205, 9.451, 22.563], [9.84, 2.822, 20.488], [6.453, 9.129, 24.375], [8.203, 6.728, 22.371], [8.2, 1.478, 22.364], [9.887, 4.251, 19.086], [1.261, 0.39, 18.845], [10.028, 1.757, 12.161], [4.702, 7.982, 23.952], [9.988, 5.572, 20.695], [8.18, 8.495, 18.229], [1.201, 7.984, 23.956], [1.201, 4.205, 22.566], [9.277, 4.584, 14.634], [4.701, 9.452, 22.56], [8.201, 2.729, 23.95], [4.696, 5.605, 18.893], [8.202, 4.203, 22.563], [6.974, 3.573, 14.061], [8.221, 6.95, 20.251], [2.953, 1.436, 24.319], [2.956, 6.688, 24.328], [4.788, 0.49, 18.546], [6.452, 5.316, 22.854], [3.058, 0.313, 20.664], [10.086, 9.629, 18.99], [9.929, 0.34, 20.69], [4.699, 4.204, 22.564], [6.448, 6.688, 24.323], [6.451, 1.437, 24.317], [2.822, 5.598, 20.711], [1.211, 3.191, 18.898], [4.698, 6.729, 22.368], [1.227, 8.373, 18.708], [4.699, 1.478, 22.363], [9.948, 1.435, 24.322], [1.201, 9.453, 22.563], [2.951, 0.067, 22.848], [1.198, 6.731, 22.373], [3.488, 1.811, 16.142], [8.146, 1.69, 20.21], [8.203, 7.981, 23.954], [2.909, 4.348, 19.148], [2.95, 9.13, 24.376], [1.198, 1.48, 22.366], [4.7, 2.729, 23.949], [9.953, 9.128, 24.379], [9.949, 6.686, 24.332], [1.176, 6.981, 20.2], [9.951, 5.319, 22.857], [1.216, 1.734, 20.287], [1.2, 2.731, 23.952], [6.453, 0.066, 22.848], [2.95, 5.319, 22.856], [6.436, 9.572, 18.955], [9.88, 8.097, 20.374], [3.052, 2.851, 20.523], [6.409, 0.327, 20.658], [6.448, 4.428, 19.001], [4.725, 7.046, 20.275], [4.697, 1.686, 20.211], [6.451, 3.877, 24.377], [6.496, 5.602, 20.721], [6.389, 2.882, 20.354], [4.591, 3.151, 18.48], [4.725, 8.448, 18.818], [9.951, 3.876, 24.379], [2.909, 9.518, 18.97], [2.95, 3.877, 24.379], [7.346, 6.22, 15.099], [10.067, 3.907, 17.001], [6.183, 9.576, 12.536], [0.093, 3.606, 12.992], [3.273, 9.635, 16.924], [1.058, 4.849, 16.399], [8.195, 5.585, 18.772], [2.877, 4.458, 17.027], [0.278, 6.504, 15.811], [6.59, 8.117, 20.399], [1.105, 5.629, 18.566], [4.519, 3.345, 16.491], [8.379, 9.602, 16.438], [7.946, 2.851, 16.169], [8.187, 0.389, 18.685], [1.398, 3.993, 14.84], [4.623, 10.193, 14.49], [8.33, 0.86, 15.65], [5.889, 1.907, 16.264], [8.755, 8.334, 15.118], [10.014, 6.452, 12.904], [6.338, 9.749, 16.797], [4.493, 4.544, 14.946], [6.125, 5.134, 14.206], [4.623, 0.195, 16.316], [8.133, 3.071, 18.542], [9.255, 6.486, 14.646]]}, "run_times": ["melt and quench of 2 cells with the learned potential PET-MAD, 64 runs (171 atoms): 2,213 to 5,624 s each on 4 vCPUs (AMD EPYC, Intel Xeon).", "r²SCAN relaxation, 128 runs (171 atoms): 453 to 12,162 s each on 16 vCPUs (AMD EPYC, Intel Xeon).", "HSE06 single point, 4 runs (171 atoms): 829 to 1,451 s each on 16 vCPUs (Intel Xeon)."]}